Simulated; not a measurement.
{"formula": "C6H3N3O9", "space_group": "P2_1", "property": "effective masses", "method": {"name": "r²SCAN+rVV10 without spin–orbit coupling or phonons, as the bare bands' conductivity masses, averaged over each edge's carriers at 300 K", "program": "The DFT code and BoltzTraP2 26.3.1", "known_error": "We have no test on crystals of molecules or on bands as narrow as its electrons', whose masses depend strongly on the functional, and whose real carriers often hop as small polarons."}, "notes": ["A carrier's mass is the harmonic mean over directions.", "The distance to the next band is the least at one k-point, among the states within 0.1 eV of the edge.", "A density-of-states mass gives the effective density of states at 300 K, and can lie under the conductivity mass where a band isn't parabolic.", "Values are capped at 50 mₑ. A heavier mass is only rough, and the interpolation's noise can make it far too light.", "Coordinates of k are in the reciprocal axes of the conventional cell.", "The remaining notes are on the crystal's structure and ground state.", "In a crystal of molecules, the gap in r²SCAN+rVV10 was typically 35 to 45% narrower than by G₀W₀ in our tests."], "values": {"electron_mass_mₑ": 9.0, "electron_masses_by_direction_mₑ": {"at 17° from the normal to the bc plane": 6.3, "along b": 7.9, "at 17° from c": 21}, "electron_density_of_states_mass_mₑ": 6.8, "effective_density_of_conduction_states_at_300_K_per_cm3": 4.5e+20, "conduction_bottom_at": "zone-boundary point k = (0.5, 0, −0.5)", "distance_to_the_next_conduction_band_eV": 0.03, "hole_mass_mₑ": 2.9, "hole_masses_by_direction_mₑ": {"along b": 1.4, "along c": 3.3, "normal to the bc plane": "over 50"}, "hole_density_of_states_mass_mₑ": 4.5, "effective_density_of_valence_states_at_300_K_per_cm3": 2.4e+20, "valence_top_at": "Γ", "distance_to_the_next_valence_band_eV": 0.08}, "structure": {"cell": {"a": 8.057, "b": 6.166, "c": 9.035, "beta": 108.01}, "sites": [["C", "2a", 0.0562, 0, 0.181], ["C", "2a", 0.0661, 0.8833, 0.715], ["C", "2a", 0.1159, 0.3453, 0.3297], ["C", "2a", 0.121, 0.5505, 0.866], ["C", "2a", 0.1754, 0.1486, 0.28], ["C", "2a", 0.1859, 0.7354, 0.8126], ["H", "2a", 0.2385, 0.8191, 0.1713], ["H", "2a", 0.3435, 0.42, 0.4416], ["H", "2a", 0.3787, 0.8878, 0.7949], ["O", "2a", 0.0358, 0.2186, 0.5999], ["O", "2a", 0.1079, 0.8242, 0.1276], ["O", "2a", 0.2241, 0.4845, 0.4168], ["O", "2a", 0.2319, 0.2182, 0.9642], ["O", "2a", 0.29, 0.0681, 0.6643], ["O", "2a", 0.3388, 0.506, 0.0969], ["O", "2a", 0.3546, 0.7626, 0.8554], ["O", "2a", 0.4084, 0.9333, 0.2801], ["O", "2a", 0.4617, 0.2308, 0.411], ["N", "2a", 0.132, 0.0671, 0.6565], ["N", "2a", 0.2398, 0.4152, 0.9823], ["N", "2a", 0.3553, 0.1025, 0.3252]], "relaxed_in": "r²SCAN+rVV10", "starting_structure": "a measured one from the Crystallography Open Database"}, "ground_state": {"method": "r²SCAN+rVV10", "program": "dft", "energy_above_hull_meV_per_atom": 625, "magnetic_order": "none"}, "notes_on_the_results": {"notes": ["Holes, whose edge lies at Γ: 1.35 mₑ along b, 3.32 along c and 490 normal to the bc plane, with a harmonic mean of 2.88. Their density-of-states mass, with all bands and valleys, is 4.49 mₑ. At the edge's own wavevector, the next band lies 0.30 eV lower. Among the states within 0.1 eV of the edge, that vertical distance falls to about 0.08 eV.", "The remaining notes are on the crystal's structure and ground state.", "Its volume ends 7% smaller and its cell's c ends 7% shorter than in the measured structure from which it began. The calculation leaves out thermal and zero-point expansion."]}, "run_times": {"this_property": ["r²SCAN+rVV10 single point with band energies, 5 runs (42 atoms, 24 k-points): from 14 s (bands at 39 k-points) to 71 s (bands at 260 k-points) on 16 vCPUs, summing to 3.9 min.", "BoltzTraP2, band interpolation and Boltzmann transport (42 atoms, 9 bands, 503 irreducible k-points): 5 s on 4 vCPUs (AMD EPYC).", "Together these used 62 vCPU-minutes."]}}